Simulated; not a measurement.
{"formula": "Ti2Nb4C3As3", "space_group": "C2/c", "property": "plasma frequency and Fermi velocity", "method": {"name": "r²SCAN", "program": "The DFT code and BoltzTraP2 26.3.1", "known_error": "In our tests on 28 metals, its plasma frequencies missed the measured ones by 13% in the median and were mostly too high, most of all in the magnets Fe and FeSn, at 1.7 and 2.6 times the measured."}, "notes": ["BoltzTraP2 interpolated the bands from 3944 irreducible k-points. The sums over the Fermi surface are at 300 K, without spin–orbit coupling. The plasma frequency is Drude's, unscreened. All electrons are taken to have one mean free path λ, which isn't calculated. Correlations that make electrons heavier are left out."], "structure": {"cell": {"a": 9.9, "b": 5.721, "c": 12.288, "beta": 105.57}, "sites": [["Ti", "8f", 0.0506, 0.0826, 0.9046], ["Nb", "8f", 0.1149, 0.4151, 0.0955], ["Nb", "8f", 0.2191, 0.4173, 0.4047], ["C", "4c", 0.25, 0.25, 0], ["C", "8f", 0.0814, 0.2438, 0.5], ["As", "4e", 0, 0.593, 0.25], ["As", "8f", 0.1619, 0.0787, 0.2499]], "relaxed_in": "r²SCAN", "starting_structure": "a calculated one from the Open Quantum Materials Database"}, "values": {"plasma_frequency_eV": 3.44, "rms_fermi_velocity_1e5_m_per_s": 5.19, "resistivity_times_mean_free_path_1e-16_ohm_m2": 22.2, "lowest_plasma_frequency_eV": 3.35, "highest_plasma_frequency_eV": 3.61, "resistivity_times_mean_free_path_along_best_axis_1e-16_ohm_m2": 20.6, "resistivity_times_mean_free_path_along_worst_axis_1e-16_ohm_m2": 23.3}, "ground_state": {"method": "r²SCAN", "program": "dft", "energy_above_hull_meV_per_atom": 0, "magnetic_order": "none"}, "notes_on_the_results": {"notes": ["The plasma frequency is 3.61 eV at 7° from the normal to the ab plane, 3.36 at 7° from a and 3.35 along b, with a root mean square of 3.44. On their own k-mesh, these sums have 0.23 states per eV and atom at the Fermi level.", "The resistivity times λ is 20.6 × 10⁻¹⁶ Ω m² normal to the ab plane, 23.0 along b and 23.3 along a, with a harmonic mean of 22.2."]}, "run_times": {"this_property": ["r²SCAN single point with band energies, 14 runs (24 atoms, 144 k-points): from 30 s (bands at 72 k-points) to 2.0 min (bands at 320 k-points) on 16 vCPUs, summing to 17 min.", "BoltzTraP2, band interpolation and Boltzmann transport, 4 runs (24 atoms): from 3 s (12 bands, 72 irreducible k-points) to 12 s (12 bands, 1,392 irreducible k-points) on 4 vCPUs (AMD EPYC), summing to 23 s.", "BoltzTraP2, band interpolation and Boltzmann transport (24 atoms, 12 bands, 3,944 irreducible k-points): 54 s on 32 vCPUs (AMD EPYC).", "Together these used 5.2 vCPU-hours."]}}